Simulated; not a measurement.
{"formula": "Sr2FeVO6", "space_group": "P4/mmm", "property": "orbital make-up of the electronic states", "method": {"name": "r²SCAN+U (U = 2.5 eV on Fe and 1 eV on V), with Löwdin's projections of the states", "program": "our DFT code", "known_error": "In our tests on eleven compounds of Cr to Ni, VASP's U, which acts on other orbitals than our DFT code's, gave the d states 1 to 9 points more of the valence edge, in one made the lowest empty state another band's, and moved the d states' centre up by up to 0.4 eV and the anion's p down by up to 0.6 in the five where those were compared, while another choice of orbitals often changes a share by 10 to 60% of itself."}, "notes": ["Our DFT code projects the states on free atoms' orbitals, made orthogonal by Löwdin's method, and our own script averages over energy, so counts and shares are approximate.", "A shell's centre is the mean energy of the middle 80% of its filled states, over all its element's atoms, and its marks are the means around their 10% and 90% points. Its count includes its share of the bonds, so a formally empty shell has one too.", "What a shell has below the lowest energy that is counted, as in the 2s bands of N, O and F, is left out, so its count can be short.", "Energies are from the Fermi level, and states are counted down to −12 eV. A shell may have gaps between its marks, so its centre is a mean and needn't be a level. Weight in a distant band can pull a mark far out, and the centre too.", "The U lowers the filled states of the shell that it acts on and raises the empty ones, so these figures depend on its size.", "Densities of states are of both spins, and are converged to about 5%, except beside narrow peaks and in dips. Those at the Fermi level are averaged over about 0.1 eV, so beside a steep edge they take in its tail.", "The rest of the states lies in shells that aren't named, such as most elements' outer s, or in no orbital, as between the atoms. Most metals' empty p shells aren't projected on, so their neighbours' counts and shares take in part of that weight.", "The empty d shell of Sr is projected on for the shares, and not for the counts.", "The d shell of Sr is wide enough to take in part of the neighbours' states, so its weight at the Fermi level can be too high.", "The remaining notes are on the crystal's structure and ground state.", "r²SCAN+U can choose the wrong magnetic order, or give one to a crystal that really has none."], "caution": "The crystal's structure or ground state is in some doubt; see the notes after the results.", "values": {"filled_shells": {"Fe 3d": {"electrons_per_atom": 5.7, "centre_eV": -5.74, "lower_mark_eV": -7.1, "upper_mark_eV": -1.7}, "V 3d": {"electrons_per_atom": 2.9, "centre_eV": -4.78, "lower_mark_eV": -6.1, "upper_mark_eV": -2.2}, "O 2p": {"electrons_per_atom": 5.1, "centre_eV": -3.23, "lower_mark_eV": -5.8, "upper_mark_eV": -1.3}}, "states_at_the_fermi_level_per_eV_per_atom": 0.1, "mean_states_per_eV_per_atom_in_ranges_from_the_fermi_level": {"−1.5 to 0 eV": 0.32, "−0.3 to 0 eV": 0.12, "0 to 0.3 eV": 0.087, "0 to 1.5 eV": 0.29}, "shares_at_the_fermi_level_percent": {"O 2p": 51, "V 3d": 30, "Fe 3d": 16, "the rest": 3}, "states_at_the_fermi_level_per_eV_per_atom_of_its_element": {"Sr 4d": 0.002, "Fe 3d": 0.17, "V 3d": 0.31, "O 2p": 0.089}}, "structure": {"cell": {"a": 3.863, "c": 7.803}, "sites": [["Sr", "2g", 0, 0, 0.2381], ["Fe", "1c", 0.5, 0.5, 0], ["V", "1d", 0.5, 0.5, 0.5], ["O", "2e", 0, 0.5, 0.5], ["O", "2f", 0, 0.5, 0], ["O", "2h", 0.5, 0.5, 0.2679]], "relaxed_in": "r²SCAN+U (U = 2.5 eV on Fe and 1 eV on V)", "starting_structure": "a calculated one from the Alexandria database"}, "ground_state": {"method": "r²SCAN+U", "program": "our DFT code", "energy_above_hull_meV_per_atom": 96, "magnetic_order": "antiferromagnetic"}, "notes_on_the_results": {"notes": ["Within 1.5 eV of the Fermi level the density of states, per eV and atom and averaged over about 0.1 eV, is highest (0.82) at +1.15 eV. Within 1.5 eV of the Fermi level it is lowest (0.055) at +0.35 eV.", "The remaining notes are on the crystal's structure and ground state.", "The electrons with a U may settle in several states, and this is the lowest that a search found in this cell.", "The crystal comes out as a metal with its U, which suits insulators: a U favours moments, and an order of charges or orbitals that would open a gap can be missed."]}, "run_times": {"this_property": ["Our DFT code, r²SCAN+U single point with density of states, 2 runs (20 atoms, 245 k-points, 1,296-point k-mesh for the density of states, spin-polarised): 33 to 37 s each on 16 vCPUs (AMD EPYC).", "Of these, the runs added for the analysis of the shells (methods run: r²SCAN+U) used 8.8 vCPU-minutes.", "Of these, the runs added for the analysis of the Fermi level (methods run: r²SCAN+U) used 9.9 vCPU-minutes.", "A calculation may also rest on runs that weren't added for it."]}}